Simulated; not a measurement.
{"material": "amorphous Ga₂₃Ge₁₀Se₅₄S₁₃", "nominal_atomic_percent": {"Ga": 23.0, "Ge": 10.0, "S": 13.0, "Se": 54.0}, "how_its_cells_were_made": "A learned potential (a NEP) cooled 6 melts of about 100 atoms (starting temperature 1200 K) at 0.7 K/ps, under 0.3 GPa, and another, PET-MAD, annealed them. VASP, in r²SCAN+rVV10 without spin, then relaxed each glass's atoms and volume at 0 K. The melts were cooled under a load, which was chosen to bring six trial glasses near their measured densities. So fast a quench leaves more disorder than a real glass has, and the composition may really crystallise or unmix.", "cell": "Number 6 of 6. One cell's values scatter about the glass's.", "atoms_in_the_cell": {"Ga": 24, "Ge": 10, "S": 13, "Se": 55}, "structure": {"method": "A learned potential's quench, last relaxed in r²SCAN+rVV10 by our DFT code.", "cubic_cell_side_angstrom": 14.063, "positions_angstrom": {"Ga": [[8.68, 9.07, 0.89], [10.72, 10.55, 3.3], [0.52, 7.25, 12.21], [6.99, 13.82, 4.68], [12.78, 5.13, 6.66], [4.05, 6.98, 13.1], [9.06, 5.34, 0.36], [2.35, 7.22, 7.09], [12.3, 7.78, 1.04], [6.19, 12.46, 1.47], [12.99, 12.52, 6.29], [5.33, 9.96, 12.88], [12.88, 6.82, 9.36], [12.91, 13.99, 12.23], [10.17, 2.4, 11.6], [11.73, 4.65, 3.41], [4.61, 9.15, 9.84], [13.61, 1.77, 4.97], [4.6, 0.2, 7.49], [8.12, 4.43, 10.61], [1.68, 1.45, 11.56], [13.12, 1.47, 8.64], [1.5, 3.48, 3.38], [1.35, 9.34, 14.01]], "Ge": [[4.18, 5.42, 4.32], [10.4, 9.16, 9.05], [9.4, 12.02, 6.72], [7.8, 7.56, 8.99], [4.12, 11.76, 4.49], [3.01, 4.15, 12.78], [6.88, 4.69, 3.07], [1.84, 10.45, 5.85], [11.66, 11.29, 0.06], [7.12, 1.69, 9.85]], "S": [[2.5, 6.07, 11.61], [10.5, 12.16, 1.73], [0.43, 7.27, 0.52], [0.86, 9.43, 11.87], [6.69, 2.98, 11.58], [6.97, 5.56, 9.1], [9.2, 2.58, 9.44], [2.76, 0.11, 8.81], [4.03, 10.6, 6.37], [13.32, 3.01, 2.99], [4.46, 5.03, 0.1], [9.21, 8.11, 10.65], [5.74, 6.61, 3.21]], "Se": [[9.86, 0.24, 7.29], [7.74, 3.56, 1.19], [1.06, 13.29, 11.8], [13.89, 10.99, 1.23], [3.7, 8.92, 0.52], [4.13, 5.71, 6.65], [11.49, 12.08, 11.94], [7.36, 10.94, 13.89], [4.38, 1.39, 1.27], [7.87, 1.58, 6.13], [4.35, 11.19, 11.15], [8.59, 5.11, 4.66], [9.21, 8.78, 3.17], [12.8, 5.97, 11.53], [9.9, 4.8, 12.12], [0.98, 3.04, 13.57], [12.7, 9.17, 9.03], [9.36, 0.93, 13.25], [12.91, 0.5, 0.47], [4.57, 0.03, 5.01], [9.26, 11.19, 8.95], [10.9, 1.77, 0.74], [10.83, 5.76, 8.24], [6.12, 12.63, 8.35], [5.57, 10.74, 3.01], [6.04, 2.26, 7.62], [11.41, 5.54, 1.14], [12.18, 2.75, 6.77], [5.17, 3.27, 3.96], [2.46, 8.66, 8.96], [10.88, 9.06, 13.6], [3.82, 2.38, 11.48], [12.71, 13.77, 4.34], [9.67, 7.57, 7.24], [12.03, 13.4, 8.4], [7.4, 0.24, 2.4], [7.58, 7.13, 0.19], [2.09, 1.72, 1.41], [0.69, 11.59, 7.51], [9.95, 3.27, 4.14], [7.66, 11.58, 5.24], [12.52, 2.07, 11.0], [1.84, 2.24, 5.34], [1.87, 11.79, 3.85], [11.24, 10.76, 5.74], [12.46, 6.42, 4.75], [6.42, 13.6, 10.46], [4.5, 13.42, 0.02], [0.55, 5.62, 8.12], [2.17, 5.68, 3.11], [12.99, 9.43, 2.8], [6.29, 9.0, 8.04], [1.47, 1.93, 8.94], [1.28, 8.28, 5.24], [5.76, 7.87, 11.65]]}}, "density": {"method": "The volume that VASP's r²SCAN+rVV10 gave after the learned potential's quench.", "known_error": "It was about 4% under the measured density in 32 chalcogenide glasses and films.", "g_per_cm3": 4.28}, "thermal_conductivity": {"method": "Calculated by the harmonic theory of Allen and Feldman, in r²SCAN+rVV10 without spin, by our plane-wave PAW DFT code. That relaxed the cell's atoms again at its volume, to 0.003 eV/Å, and found its force constants by perturbation theory, at 420 eV and Γ. They were interpolated to 4×4×4 wavevectors, with the long-ranged forces of the Born charges. A mode's diffusivity sums its couplings to the others by the heat flux, and we gave that sum's delta function a Gaussian's standard deviation of 0.47 meV, which is four spacings of the lower half of the modes. The modes have Bose–Einstein statistics, and the structure is frozen at every temperature. Anharmonicity, the long free paths of sound waves, any electrons' heat and a film's interfaces are left out.", "known_error": "It usually reads low, and it failed its check on changes. For about 35 chalcogenide glasses and films at room temperature, it gave a median of about 0.75 of the measured value, and 0.6 to 1.15 for eight in ten. Most bulk selenides read about 0.7, as did Ge₂Sb₂Te₅, the best-measured film, while one laboratory's films and two Te-rich glasses mostly read high. It followed the changes among bulk Ge–Ga–Se glasses, but among like tellurides it did worse than assuming none. Other temperatures are unchecked, and many such glasses soften or crystallise below 600 K.", "at_300_k_w_per_m_k": 0.186, "along_x_y_and_z_at_300_k_w_per_m_k": [0.222, 0.172, 0.163], "by_temperature_w_per_m_k": {"100 K": 0.162, "150 K": 0.175, "200 K": 0.181, "250 K": 0.184, "300 K": 0.186, "400 K": 0.188, "500 K": 0.188, "600 K": 0.189}}, "dielectric_response": {"method": "Perturbation theory in r²SCAN+rVV10 by our DFT code, on one shifted k-point, with the ions' part from the harmonic modes at Γ. One soft mode can dominate that part in a cell.", "known_error": "These weren't checked against measurements, and defect levels in a quenched cell's gap can inflate them. In 99 chalcogenide cells the electronic constant was a median 6% above that of a method in VASP, and the static one 9%.", "electronic_dielectric_constant": 6.66, "static_dielectric_constant": 10.8, "mean_born_charges_e": {"Ga": 2.48, "Ge": 2.55, "S": -1.61, "Se": -1.17}}, "run_times": ["r²SCAN+rVV10 relaxation, perturbation theory with a field and Allen–Feldman sums in our DFT code (102 atoms): 2,948 s on 16 vCPUs (AMD EPYC)."]}